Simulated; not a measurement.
{"formula": "Li2Sn(OH)6", "space_group": "P2_1/c", "property": "band gap", "method": {"name": "HSE06, without phonons or spin–orbit coupling, but for the values that name the coupling", "program": "dft"}, "notes": ["The change that spin–orbit coupling makes to the gap is from HSE06 made self-consistent with it."], "structure": {"cell": {"a": 5.147, "b": 5.412, "c": 9.969, "beta": 113.88}, "sites": [["Li", "4e", 0.4434, 0.2438, 0.8447], ["Sn", "2a", 0, 0, 0], ["O", "4e", 0.0884, 0.2409, 0.8649], ["O", "4e", 0.2393, 0.7288, 0.9532], ["O", "4e", 0.387, 0.0911, 0.1645], ["H", "4e", 0.0565, 0.7425, 0.7349], ["H", "4e", 0.1575, 0.5627, 0.9314], ["H", "4e", 0.5003, 0.18, 0.1213]], "relaxed_in": "r²SCAN", "starting_structure": "a measured one from the Crystallography Open Database"}, "values": {"band_gap_eV": 5.92, "gap_type": "direct", "valence_top_at": "Γ", "conduction_bottom_at": "Γ", "least_direct_gap_eV": 5.92, "band_gap_with_spin_orbit_eV": 5.92, "least_direct_gap_with_spin_orbit_eV": 5.92}, "ground_state": {"method": "r²SCAN", "program": "dft", "energy_above_hull_meV_per_atom": 0, "band_gap_eV": 4.71, "band_gap_with_spin_orbit_eV": 4.71, "magnetic_order": "none"}, "notes_on_the_results": {"on_the_method": {"known_error": "In our tests on crystals other than halides to which it gave 4 to 6 eV, HSE06 missed 14 measured band gaps by 0.4 eV on average, nearly always too narrow, and 28 edges of absorption by as much, either way."}}, "run_times": {"this_property": ["HSE06 single point with band energies (30 atoms, 24 k-points, bands at 4 k-points): 12 s on 16 vCPUs (AMD EPYC).", "HSE06 single point (30 atoms, 18 k-points): 8 s on 16 vCPUs (Intel Xeon).", "HSE06+SOC single point (30 atoms, 18 k-points): 71 s on 16 vCPUs (Intel Xeon).", "Together these used 24 vCPU-minutes."]}}